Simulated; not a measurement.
{"formula": "Rb2AgBiCl6", "space_group": "I4/m", "property": "effective masses", "method": {"name": "r²SCAN+rVV10 without spin–orbit coupling or phonons, as the bare bands' conductivity masses, averaged over each edge's carriers at 300 K", "program": "The DFT code and BoltzTraP2 26.3.1", "known_error": "Without spin–orbit coupling, masses in compounds of Tl, Pb, Bi, Po or At can be far off, and in our tests on two lead chalcogenides were about four times the measured ones or more."}, "notes": ["A carrier's mass is the harmonic mean over directions.", "The distance to the next band is the least at one k-point, among the states within 0.1 eV of the edge.", "Spin–orbit coupling on its heavy atoms can change the masses markedly.", "Coordinates of k are in the reciprocal axes of the conventional cell.", "The remaining notes are on the crystal's structure and ground state.", "r²SCAN+rVV10 puts Cu's and Ag's filled d levels too high, so such a compound's gap is typically 1 to 2 eV too narrow, and can close.", "With spin–orbit coupling a gap in r²SCAN+rVV10 is usually too narrow, so it needn't be nearer the real one than the gap without."], "caution": "Some of these results are doubtful; see the notes after them.", "structure": {"cell": {"a": 7.328, "c": 10.938}, "sites": [["Rb", "4d", 0, 0.5, 0.25], ["Ag", "2a", 0, 0, 0], ["Bi", "2b", 0, 0, 0.5], ["Cl", "4e", 0, 0, 0.252], ["Cl", "8h", 0.1827, 0.3126, 0]], "relaxed_in": "r²SCAN+rVV10", "starting_structure": "a calculated one from the Open Quantum Materials Database"}, "values": {"electron_mass_mₑ": 0.55, "electron_masses_by_direction_mₑ": {"in the ab plane": 0.59, "along c": 0.49}, "electron_density_of_states_mass_mₑ": 1.4, "effective_density_of_conduction_states_at_300_K_per_cm3": 4.1e+19, "conduction_bottom_at": "zone-boundary point k = (0.5, 0, 0.5)", "distance_to_the_next_conduction_band_eV": 1.29, "hole_mass_mₑ": 0.59, "hole_masses_by_direction_mₑ": {"in the ab plane": 0.43, "along c": 2.3}, "hole_density_of_states_mass_mₑ": 1.2, "effective_density_of_valence_states_at_300_K_per_cm3": 3.2e+19, "valence_top_at": "zone-boundary point k = (0.5, 0.5, 0)", "distance_to_the_next_valence_band_eV": 0.63}, "ground_state": {"method": "r²SCAN+rVV10", "program": "dft", "energy_above_hull_meV_per_atom": 12, "magnetic_order": "none"}, "notes_on_the_results": {"notes": ["With spin–orbit coupling the conduction bottom is at Γ, so the electrons' masses may differ from these.", "The remaining notes are on the crystal's structure and ground state.", "The crystal's relaxation began in space group P-1 with 10 atoms in the primitive cell, and ended within 0.03 Å of the higher symmetry of space group I4/m."]}, "run_times": {"this_property": ["r²SCAN+rVV10 single point with band energies, 5 runs (10 atoms, 36 k-points): from 5 s (bands at 112 k-points) to 20 s (bands at 320 k-points) on 16 vCPUs, summing to 68 s.", "BoltzTraP2, band interpolation and Boltzmann transport (10 atoms, 2 bands, 635 irreducible k-points): 7 s on 4 vCPUs (AMD EPYC).", "Together these used 19 vCPU-minutes."]}}